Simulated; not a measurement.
{"formula": "Sr2CaPdPt8", "space_group": "R-3m", "property": "orbital make-up of the electronic states", "method": {"name": "r²SCAN, with Löwdin's projections of the states", "program": "our DFT code", "known_error": "In our tests on 61 crystals, our DFT code and VASP agreed within 0.05 eV on a centre and 1 point on a share nine times in ten, but another choice of orbitals often changes a share by 10 to 60% of itself, and typically moves a centre by 0.1 eV, or by 0.3 for an early metal's d and 0.7 for a metal's p."}, "notes": ["Our DFT code projects the states on free atoms' orbitals, made orthogonal by Löwdin's method, and our own script averages over energy, so counts and shares are approximate.", "A shell's centre is the mean energy of the middle 80% of its filled states, over all its element's atoms, and its marks are the means around their 10% and 90% points. Its count includes its share of the bonds, so a formally empty shell has one too.", "Energies are from the Fermi level, and states are counted down to −12 eV. A shell may have gaps between its marks, so its centre is a mean and needn't be a level. Weight in a distant band can pull a mark far out, and the centre too.", "Densities of states are of both spins, and are converged to about 5%, except beside narrow peaks and in dips. Those at the Fermi level are averaged over about 0.1 eV, so beside a steep edge they take in its tail.", "The rest of the states lies in shells that aren't named, such as most elements' outer s, or in no orbital, as between the atoms. Most metals' empty p shells aren't projected on, so their neighbours' counts and shares take in part of that weight.", "The empty d shells of Sr and Ca are projected on for the shares, and not for the counts.", "The d shells of Sr and Ca are wide enough to take in part of the neighbours' states, so their weight at the Fermi level can be too high.", "These states are calculated without spin–orbit coupling, which would split Pt 5d."], "structure": {"cell": {"a": 5.437, "c": 26.782}, "sites": [["Sr", "6c", 0, 0, 0.1403], ["Ca", "3a", 0, 0, 0], ["Pd", "3b", 0, 0, 0.5], ["Pt", "6c", 0, 0, 0.3325], ["Pt", "18h", 0.1658, 0.8342, 0.2515]], "relaxed_in": "r²SCAN", "starting_structure": "a calculated one from the Open Quantum Materials Database"}, "values": {"filled_shells": {"Pd 4d": {"electrons_per_atom": 9.4, "centre_eV": -2.92, "lower_mark_eV": -4.7, "upper_mark_eV": -1.4}, "Pt 5d": {"electrons_per_atom": 9.1, "centre_eV": -3.19, "lower_mark_eV": -5.4, "upper_mark_eV": -1.1}}, "states_at_the_fermi_level_per_eV_per_atom": 0.64, "mean_states_per_eV_per_atom_in_ranges_from_the_fermi_level": {"−1.5 to 0 eV": 0.87, "−0.3 to 0 eV": 0.5, "0 to 0.3 eV": 0.74, "0 to 1.5 eV": 0.42}, "shares_at_the_fermi_level_percent": {"Pt 5d": 77, "Pd 4d": 5, "Sr 4d": 3, "Ca 3d": 1, "the rest": 13}, "states_at_the_fermi_level_per_eV_per_atom_of_its_element": {"Sr 4d": 0.12, "Ca 3d": 0.1, "Pd 4d": 0.38, "Pt 5d": 0.73}}, "ground_state": {"method": "r²SCAN", "program": "our DFT code", "energy_above_hull_meV_per_atom": 71, "magnetic_order": "none"}, "notes_on_the_results": {"notes": ["Within 1.5 eV of the Fermi level the density of states, per eV and atom and averaged over about 0.1 eV, is highest (1.65) at the lower end of that range. Within 1.5 eV of the Fermi level it is lowest (0.24) at +0.95 eV."]}, "run_times": {"this_property": ["Our DFT code, r²SCAN single point with density of states, 2 runs (12 atoms, 8×8×8 k-mesh, 14×14×14 k-mesh for the density of states): 68 to 90 s each on 16 vCPUs (Intel Xeon).", "Of these, the runs added for the analysis of the shells (methods run: r²SCAN) used 18 vCPU-minutes.", "Of these, the runs added for the analysis of the Fermi level (methods run: r²SCAN) used 24 vCPU-minutes.", "A calculation may also rest on runs that weren't added for it."]}}